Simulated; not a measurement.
{"formula": "CsPdPS4", "space_group": "I4/mcm", "property": "orbital make-up of the electronic states", "method": {"name": "r²SCAN+rVV10, with Löwdin's projections of the states", "program": "our DFT code", "known_error": "In our tests on 61 crystals, our DFT code and VASP agreed within 0.05 eV on a centre and 1 point on a share nine times in ten, but another choice of orbitals often changes a share by 10 to 60% of itself, and typically moves a centre by 0.1 eV, or by 0.3 for an early metal's d and 0.7 for a metal's p."}, "notes": ["Our DFT code projects the states on free atoms' orbitals, made orthogonal by Löwdin's method, and our own script averages over energy, so counts and shares are approximate.", "A shell's centre is the mean energy of the middle 80% of its filled states, over all its element's atoms, and its marks are the means around their 10% and 90% points. Its count includes its share of the bonds, so a formally empty shell has one too.", "Energies are from the valence-band top, and states are counted down to −12 eV, or −17 for Cs 5p, P 3p and S 3p. A shell may have gaps between its marks, so its centre is a mean and needn't be a level. Weight in a distant band can pull a mark far out, and the centre too.", "The shares of the highest filled and the lowest empty state are means over any states that are degenerate with them. Those within 0.3 eV can differ, since a flatter band nearby can outweigh that state.", "The rest of the states lies in shells that aren't named, such as most elements' outer s, or in no orbital, as between the atoms. Most metals' empty p shells aren't projected on, so their neighbours' counts and shares take in part of that weight.", "The empty d shell of Cs isn't projected on, so the other atoms' shares take in part of that weight.", "These states are calculated without spin–orbit coupling, which would split Cs 5p.", "The remaining notes are on the crystal's structure and ground state.", "The gap in r²SCAN+rVV10 is typically 20 to 30% too narrow, by our tests."], "values": {"filled_shells": {"Cs 5p": {"electrons_per_atom": 6.0, "centre_eV": -7.63, "lower_mark_eV": -7.7, "upper_mark_eV": -7.3}, "Pd 4d": {"electrons_per_atom": 8.9, "centre_eV": -2.0, "lower_mark_eV": -4.6, "upper_mark_eV": -0.4}, "P 3p": {"electrons_per_atom": 2.8, "centre_eV": null, "lower_mark_eV": null, "upper_mark_eV": -4.2}, "S 3p": {"electrons_per_atom": 4.6, "centre_eV": -2.79, "lower_mark_eV": -6.1, "upper_mark_eV": -0.6}}, "shares_within_0.3_eV_of_the_valence_band_top_percent": {"S 3p": 61, "Pd 4d": 36, "the rest": 2}, "shares_within_0.3_eV_of_the_conduction_band_bottom_percent": {"S 3p": 51, "Pd 4d": 34, "P 3p": 2, "the rest": 13}, "shares_of_the_highest_filled_state_percent": {"S 3p": 63, "Pd 4d": 35, "the rest": 2}, "shares_of_the_lowest_empty_state_percent": {"S 3p": 49, "Pd 4d": 34, "P 3p": 1, "the rest": 15}}, "structure": {"cell": {"a": 8.481, "c": 12.308}, "sites": [["Cs", "4a", 0, 0, 0.25], ["Pd", "4d", 0, 0.5, 0], ["P", "4b", 0, 0.5, 0.25], ["S", "16l", 0.1297, 0.6297, 0.1415]], "relaxed_in": "r²SCAN+rVV10", "starting_structure": "a calculated one, made by putting other elements into a structure from the Materials Project or the Crystallography Open Database and relaxing it with the learned potential PET-OMat"}, "ground_state": {"method": "r²SCAN+rVV10", "program": "our DFT code", "energy_above_hull_meV_per_atom": 5, "magnetic_order": "none"}, "notes_on_the_results": {"notes": ["Part of P 3p lies far down, among the s bands, which pull its lower mark down to −13.5 eV, and can pull its centre too, which comes out at −7.98 eV, so neither is given as a value.", "The highest energy at which Cs 5p holds most of the states is −7.37 eV, and the next band begins 1.35 eV above that."]}, "run_times": {"this_property": ["Our DFT code, r²SCAN+rVV10 single point with density of states (14 atoms, 4×4×4 k-mesh, 9×9×9 k-mesh for the density of states): 27 s on 16 vCPUs (Intel Xeon)."]}}